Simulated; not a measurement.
{"formula": "Hf3Zr3In2", "space_group": "Pmmm", "property": "Bader charges", "method": {"name": "r²SCAN, with Bader's analysis of the density", "program": "our DFT code", "known_error": "In our tests on over 100 crystals, our DFT code's and VASP's mean charges of an element differed by 0.01 e in the median, and by about 0.3 e at most, in perchlorates, where our DFT code's match a calculation with all the electrons."}, "notes": ["Sites are numbered by element in the order of the structure's list, and are given only where an element's atoms differ by 0.05 e or more.", "A Bader charge is not an oxidation state: in a salt it's usually smaller, and in an alloy it also counts how the atoms share the space.", "Our own script averages the atoms' charges, and gives any maximum of the density on a bond between two like atoms of a non-metal or metalloid to those atoms.", "Electrons between the atoms, as in an electride, count as an atom's unless the density has a maximum there.", "The values leave out spin–orbit coupling."], "values": {"mean_charges_e": {"Hf": 0.34, "Zr": 0.57, "In": -1.38}, "charges_of_unlike_sites_e": {"Zr1": 0.55, "Zr2": 0.61, "Zr3": 0.56}, "mean_basin_volumes_Å3": {"Hf": 20.9, "Zr": 19.3, "In": 27.3}}, "structure": {"cell": {"a": 4.442, "b": 4.45, "c": 8.862}, "sites": [["Hf", "1a", 0, 0, 0], ["Hf", "2s", 0.5, 0, 0.2481], ["Zr", "1c", 0, 0, 0.5], ["Zr", "1f", 0.5, 0.5, 0], ["Zr", "1h", 0.5, 0.5, 0.5], ["In", "2r", 0, 0.5, 0.2492]], "relaxed_in": "r²SCAN", "starting_structure": "a calculated one from the Alexandria database"}, "ground_state": {"method": "r²SCAN", "program": "our DFT code", "energy_above_hull_meV_per_atom": 6, "magnetic_order": "none"}, "run_times": {"this_property": ["Our DFT code, r²SCAN single point with Bader charges (8 atoms, 486 k-points): 41 s on 4 vCPUs (AMD EPYC)."]}}